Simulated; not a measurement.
{"formula": "LaFeBN", "space_group": "P4/nmm", "property": "magnetic ground state among collinear orders", "method": {"name": "r²SCAN", "program": "dft", "known_error": "On metals of V to Ni other than oxides and halides in our tests, it told rightly whether a magnet has a net moment or is an antiferromagnet in 82 of 96, made strong magnets' net moments 14% too large on average, and gave moments to 13 of 22 that have no magnetic order. Its competing phases and elements may have used any of our builds. Put on one zero, their energies agreed within 0.13 meV per atom in nine of ten, but about one magnetic run in fifty ended in another state."}, "notes": ["The moments are spins alone, and a site's is that within a sphere whose radius is about 0.4 of its atom's shortest bond.", "Plain r²SCAN's moments in the antiferromagnetic metals that we tested were about right where the measured ones are large, but 1 to 2 μB too high where those are about 2 μB or less. Plain r²SCAN also gives moments, small or large, to many metals that have no magnetic order.", "r²SCAN puts the magnetic metals Cr, Fe and Co too low in energy beside many of their compounds, so this crystal's energy above the hull may be too high."], "caution": "Some of these results are doubtful; see the notes after them.", "values": {"magnetic_order": "antiferromagnetic", "kind_of_order_is_decided_in_this_method": true, "net_moment_μB_per_formula_unit": 0.0, "site_moments_μB": {"La": [0.07, -0.07], "Fe": [2.09, -2.09], "B": [0.06, -0.06]}, "list_of_orders": [{"order": "the ground state's order (spins opposed in none of the Fe–Fe pairs at 2.58 Å and all at 8.08 Å)", "energy_meV_per_magnetic_atom": -11.7}, {"order": "spins opposed in none of the Fe–Fe pairs at 2.58 Å and half at 8.08 Å", "energy_meV_per_magnetic_atom": -7.9}, {"order": "parallel spins", "energy_meV_per_magnetic_atom": 0}, {"order": "spins opposed in 1/4 of the Fe–Fe pairs at 2.58 Å and all at 8.08 Å", "energy_meV_per_magnetic_atom": 58}, {"order": "spins opposed in all of the Fe–Fe pairs at 2.58 Å and all at 8.08 Å", "energy_meV_per_magnetic_atom": 229}]}, "structure": {"origin_choice": 2, "cell": {"a": 3.652, "c": 8.02}, "sites": [["La", "2c", 0.25, 0.25, 0.3283], ["Fe", "2a", 0.75, 0.25, 0], ["B", "2c", 0.25, 0.25, 0.8348], ["N", "2c", 0.25, 0.25, 0.6539]], "relaxed_in": "r²SCAN", "starting_structure": "a calculated one from the Alexandria database"}, "ground_state": {"method": "r²SCAN", "program": "dft", "energy_above_hull_meV_per_atom": 83}, "notes_on_the_results": {"notes": ["By their coarse meshes of k-points, the list's energies can be several meV off.", "Spins are parallel out to 7.75 Å, and opposed in all of the Fe–Fe pairs at 8.02 Å and in none at 8.17 Å. The spins form alternating (001) layers, 8.0 Å apart.", "This is the lowest state found from 17 collinear starts. The list's distances and energies, per Fe, are from rougher runs with fewer k-points, on the structure relaxed from parallel spins. With the two compared states relaxed and with the full k-points, this state lies 13.4 meV per Fe below parallel spins. The list leaves out further states, from +86 up."]}}